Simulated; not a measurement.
{"material": "amorphous Ti₀.₆Hf₀.₄O₂ on monolayer WSe₂", "family": "amorphous insulators on monolayer channels", "design": {"channel": "WSe2", "host": "Ti", "guest": "Hf", "share": 0.4, "nitrogen": 0}, "what": "one periodic stack of amorphous Ti₀.₆Hf₀.₄O₂ and monolayer WSe₂, with two interfaces", "formula": "Hf16Ti24W12H8O84Se24", "method": "A stack is periodic, with one perfect trigonal prismatic sheet of 12 formula units between the two faces of a film of the insulator. The film was melted and quenched alone by the learned potential PET-MAD, with every mass set to 25 u, and four hydrogens on each face, which extra anions balance (two H₂O in an oxide). Restraints kept it within 21 Å, the anions apart, and each hydrogen on an anion near its face. That potential, with D3's dispersion, laid the sheet on the film and set the stack's height. Then r²SCAN+rVV10 relaxed its atoms for up to about eight steps at Γ, and r²SCAN at one other k-point lined up the sheet and the film's middle by the potentials at their atoms. The insulator's edges are medians over 6 cells of the glass alone, which PET-MAD quenched and r²SCAN relaxed. They are from PBE0 with 1/ε∞ of exact exchange, in one snapshot of PET-MAD's zero-point and 300 K vibrations. The sheet is cut from the 2H crystal, as r²SCAN+rVV10 relaxes that. Its edges are the free sheet's in HSE06, each moved as spin–orbit coupling moves r²SCAN's. The code is our DFT code, but for the crystal, the spin–orbit shifts and the glass's ε∞, which are VASP's.", "check_against_measurements": {"summary": "This method failed its check, against 20 barriers for holes by photoemission on MoS₂ and WS₂ of one or more layers. A change of insulator was 1.31 eV off (root mean square), where 0.5 was allowed and predicting no change gives 1.28. The values were 1.0 eV off, and the worst, one each of TiO₂ and ZnO, 2.5 eV. Three changes of channel on silica were 0.95 eV off, against 0.57. Six conduction edges by internal photoemission were from 0.4 eV too low to 1.4 eV too high. These figures are from before hydrogen was tethered to the anions in the melt. The channel's gap, which the barrier for electrons subtracts, is unchecked, as are the density, the permittivity and the bonds.", "properties": {}}, "caveats": ["The barriers rest on the dipoles of the film's faces, which the potential and the assumed amount of hydrogen set, and the standard errors leave that out. The potential feels no long-range field, and nothing keeps a film unpolarised. So a stack's barriers are for the film's middle, between faces whose own can differ by 2 eV. An insulator that is grown on a sheet may meet it quite differently, and its screening of the sheet's gap isn't included.", "A stack has a gap if r²SCAN gives it over 0.3 eV at its one k-point. The others are averaged in, and the mean is unsound if they are the majority.", "By our own rule, a cell is partly crystallised if its cations' strongest Bragg peak is over half a perfect crystal's. Glassy ones have 0.15 to 0.4 of it, and some lie between.", "The hybrid's gaps of these glasses can miss those of real films by about 2 eV either way. Silica's is 9.9 eV against a measured 8.9 (Afanas'ev and Stesmans, 2000).", "The quick quench leaves defects in some films, such as molecules of water, or silicon with under four anions."], "this_stack": {"electron_barrier_ev": 0.015, "hole_barrier_ev": 3.136, "r2scan_gap_at_one_k_point_ev": 1.354}, "mean_of_all_stacks": {"electron_barrier_ev": -0.011, "hole_barrier_ev": 3.162, "percent_with_a_gap": 100.0}, "partly_crystallised": false, "strongest_bragg_peak_of_the_cations": 0.228, "closest_pair_across_without_hydrogen": {"atoms": "Se–O", "angstrom": 2.9}, "hydrogens_on_no_anion": 0, "oxygens_with_two_or_more_hydrogens": 1, "quench_ps": 13.8, "structure_from_learned_potential": {"lattice_angstrom": [[11.424, 0.0, 0.0], [-5.712, 9.894, 0.0], [0.0, 0.0, 24.21]], "sites_fractional": [["W", 0.1556, 0.6507, 0.0589], ["Se", 0.8208, 0.3149, 0.9916], ["Se", 0.8223, 0.3173, 0.1278], ["W", 0.3216, 0.9841, 0.0594], ["Se", 0.9886, 0.6506, 0.9905], ["Se", 0.9889, 0.6504, 0.1272], ["W", 0.1564, 0.1517, 0.0587], ["Se", 0.8222, 0.8171, 0.9904], ["Se", 0.8219, 0.8171, 0.1275], ["W", 0.3224, 0.4838, 0.0587], ["Se", 0.9892, 0.1504, 0.9905], ["Se", 0.9891, 0.1505, 0.1276], ["W", 0.4891, 0.8172, 0.0588], ["Se", 0.1551, 0.4837, 0.9901], ["Se", 0.156, 0.4844, 0.1275], ["W", 0.4882, 0.3179, 0.0592], ["Se", 0.1557, 0.984, 0.9903], ["Se", 0.1558, 0.9852, 0.1272], ["W", 0.6551, 0.65, 0.059], ["Se", 0.3229, 0.3179, 0.9896], ["Se", 0.3219, 0.3179, 0.1279], ["W", 0.822, 0.9838, 0.0591], ["Se", 0.4892, 0.6507, 0.9899], ["Se", 0.4885, 0.6505, 0.1275], ["W", 0.6542, 0.1491, 0.0597], ["Se", 0.3223, 0.8179, 0.9903], ["Se", 0.3219, 0.817, 0.1276], ["W", 0.8218, 0.4838, 0.059], ["Se", 0.4874, 0.1501, 0.9914], ["Se", 0.4881, 0.1509, 0.1282], ["W", 0.989, 0.8176, 0.059], ["Se", 0.6557, 0.4835, 0.9904], ["Se", 0.6558, 0.4842, 0.1279], ["W", 0.9896, 0.3171, 0.0592], ["Se", 0.6556, 0.9844, 0.9904], ["Se", 0.6551, 0.983, 0.1279], ["O", 0.6461, 0.4213, 0.419], ["O", 0.9446, 0.9776, 0.498], ["O", 0.1892, 0.0719, 0.5049], ["Ti", 0.511, 0.5955, 0.7288], ["O", 0.4571, 0.9333, 0.767], ["Hf", 0.7864, 0.295, 0.8442], ["O", 0.7371, 0.645, 0.486], ["O", 0.3508, 0.0648, 0.5822], ["O", 0.5226, 0.7488, 0.5861], ["Hf", 0.4656, 0.0221, 0.8428], ["O", 0.0594, 0.2111, 0.3205], ["O", 0.8775, 0.7873, 0.57], ["O", 0.3171, 0.2878, 0.3697], ["O", 0.9749, 0.3874, 0.7686], ["O", 0.748, 0.5496, 0.5806], ["O", 0.6644, 0.8651, 0.487], ["Ti", 0.0134, 0.8371, 0.3083], ["O", 0.5211, 0.173, 0.7796], ["Ti", 0.5248, 0.127, 0.6066], ["Ti", 0.9013, 0.6478, 0.5315], ["Hf", 0.4445, 0.3365, 0.4354], ["Ti", 0.1677, 0.2935, 0.3922], ["Hf", 0.2407, 0.0194, 0.6619], ["O", 0.1784, 0.6971, 0.4364], ["Ti", 0.0352, 0.3987, 0.5601], ["O", 0.9477, 0.2104, 0.6896], ["O", 0.0525, 0.2503, 0.5348], ["Ti", 0.54, 0.8665, 0.5345], ["O", 0.7881, 0.5086, 0.6817], ["O", 0.6496, 0.2651, 0.545], ["Ti", 0.9221, 0.0301, 0.3472], ["Ti", 0.2366, 0.7354, 0.5195], ["O", 0.9759, 0.761, 0.4594], ["O", 0.6884, 0.095, 0.4699], ["O", 0.7413, 0.1557, 0.7792], ["Hf", 0.2356, 0.2523, 0.5467], ["O", 0.9315, 0.5068, 0.3846], ["O", 0.5339, 0.5605, 0.6503], ["O", 0.3961, 0.706, 0.491], ["O", 0.5503, 0.3113, 0.6285], ["O", 0.8333, 0.0426, 0.5675], ["Ti", 0.2684, 0.8513, 0.3919], ["O", 0.3198, 0.4726, 0.5399], ["O", 0.4526, 0.5951, 0.8075], ["Hf", 0.7935, 0.116, 0.6361], ["O", 0.4441, 0.0622, 0.675], ["O", 0.1399, 0.4315, 0.6205], ["O", 0.4822, 0.8591, 0.8625], ["O", 0.4931, 0.7151, 0.3852], ["O", 0.987, 0.749, 0.6533], ["O", 0.1762, 0.4607, 0.4049], ["Hf", 0.193, 0.828, 0.7703], ["O", 0.4876, 0.173, 0.4485], ["Hf", 0.3645, 0.5697, 0.6132], ["O", 0.7256, 0.7185, 0.39], ["O", 0.0002, 0.1545, 0.4182], ["O", 0.8636, 0.5081, 0.4817], ["O", 0.7075, 0.6958, 0.7224], ["Hf", 0.8198, 0.607, 0.4092], ["O", 0.9208, 0.9416, 0.2884], ["O", 0.6633, 0.9914, 0.6931], ["O", 0.0388, 0.8216, 0.2342], ["O", 0.8304, 0.9683, 0.7693], ["O", 0.176, 0.8451, 0.3329], ["O", 0.3855, 0.9126, 0.5113], ["O", 0.1617, 0.9838, 0.7411], ["Hf", 0.7101, 0.2965, 0.4624], ["O", 0.7535, 0.0016, 0.3662], ["Ti", 0.6345, 0.0494, 0.3951], ["O", 0.3536, 0.2435, 0.8206], ["O", 0.5366, 0.7677, 0.7358], ["O", 0.0225, 0.9532, 0.3801], ["Ti", 0.7263, 0.8726, 0.7163], ["O", 0.8908, 0.6812, 0.3324], ["Ti", 0.3146, 0.5301, 0.4699], ["Hf", 0.7897, 0.6809, 0.6458], ["O", 0.0607, 0.0992, 0.8179], ["Ti", 0.5309, 0.3399, 0.8008], ["O", 0.8273, 0.8966, 0.6506], ["Ti", 0.1071, 0.6922, 0.6332], ["Ti", 0.0592, 0.942, 0.4532], ["O", 0.3165, 0.3482, 0.6189], ["O", 0.5116, 0.4287, 0.7408], ["Ti", 0.5904, 0.0948, 0.7284], ["Ti", 0.0341, 0.496, 0.4336], ["O", 0.615, 0.1869, 0.8821], ["Hf", 0.9439, 0.1674, 0.7801], ["O", 0.913, 0.4637, 0.8844], ["Ti", 0.6391, 0.7048, 0.4516], ["O", 0.0605, 0.5593, 0.6883], ["O", 0.4753, 0.5294, 0.4491], ["O", 0.138, 0.5311, 0.5064], ["O", 0.2249, 0.8332, 0.6817], ["O", 0.575, 0.4619, 0.8588], ["O", 0.2408, 0.9634, 0.4367], ["Ti", 0.2048, 0.1571, 0.7762], ["Hf", 0.9045, 0.5176, 0.7463], ["O", 0.0041, 0.6904, 0.7831], ["O", 0.6947, 0.219, 0.6637], ["Hf", 0.8805, 0.1207, 0.4866], ["O", 0.7382, 0.4094, 0.7942], ["Ti", 0.447, 0.3574, 0.6646], ["Ti", 0.94, 0.962, 0.5803], ["O", 0.5938, 0.0181, 0.5856], ["O", 0.151, 0.2858, 0.7524], ["O", 0.9127, 0.3197, 0.4695], ["O", 0.2629, 0.6892, 0.5932], ["O", 0.3174, 0.2013, 0.6994], ["O", 0.3249, 0.5361, 0.6985], ["O", 0.2462, 0.3193, 0.462], ["Ti", 0.3552, 0.0715, 0.4996], ["Hf", 0.1141, 0.4102, 0.7051], ["O", 0.6929, 0.2172, 0.3815], ["Ti", 0.4295, 0.7589, 0.8002], ["O", 0.4519, 0.922, 0.3811], ["O", 0.2705, 0.9401, 0.8385], ["O", 0.1125, 0.0627, 0.6091], ["O", 0.8671, 0.2872, 0.5885], ["O", 0.104, 0.7633, 0.5498], ["O", 0.4104, 0.2746, 0.5159], ["O", 0.9063, 0.2056, 0.8608], ["O", 0.9619, 0.5341, 0.584], ["Hf", 0.7647, 0.3928, 0.6099], ["O", 0.2557, 0.6906, 0.7891], ["H", 0.1014, 0.2117, 0.286], ["H", 0.4763, 0.7913, 0.381], ["H", 0.5458, 0.7176, 0.3535], ["H", 0.9764, 0.8335, 0.2114], ["H", 0.4744, 0.5484, 0.8359], ["H", 0.972, 0.5528, 0.8702], ["H", 0.6707, 0.5208, 0.8642], ["H", 0.9731, 0.2268, 0.8891]]}, "structure_after_r2scan": {"lattice_angstrom": [[11.424, 0.0, 0.0], [-5.712, 9.894, 0.0], [0.0, 0.0, 24.21]], "sites_fractional": [["W", 0.1366, 0.6094, 0.0543], ["Se", 0.8018, 0.2758, 0.985], ["Se", 0.8028, 0.2751, 0.1225], ["W", 0.3016, 0.941, 0.054], ["Se", 0.9707, 0.6124, 0.9865], ["Se", 0.97, 0.6092, 0.1235], ["W", 0.1379, 0.1102, 0.053], ["Se", 0.804, 0.776, 0.9851], ["Se", 0.8018, 0.7762, 0.1231], ["W", 0.3032, 0.4423, 0.053], ["Se", 0.9699, 0.1088, 0.9846], ["Se", 0.9708, 0.1098, 0.1222], ["W", 0.4698, 0.776, 0.0534], ["Se", 0.1364, 0.4436, 0.9845], ["Se", 0.1366, 0.4416, 0.1225], ["W", 0.4696, 0.2756, 0.053], ["Se", 0.1359, 0.9416, 0.9846], ["Se", 0.1383, 0.9457, 0.1228], ["W", 0.6366, 0.6089, 0.0537], ["Se", 0.304, 0.2763, 0.9835], ["Se", 0.3038, 0.2764, 0.1221], ["W", 0.8028, 0.9427, 0.0537], ["Se", 0.4706, 0.6097, 0.9842], ["Se", 0.4693, 0.6088, 0.1222], ["W", 0.6357, 0.108, 0.0535], ["Se", 0.302, 0.7749, 0.9847], ["Se", 0.3035, 0.7757, 0.1232], ["W", 0.8035, 0.443, 0.054], ["Se", 0.4666, 0.1054, 0.9848], ["Se", 0.4694, 0.109, 0.1223], ["W", 0.9706, 0.7777, 0.0549], ["Se", 0.6381, 0.4429, 0.985], ["Se", 0.6357, 0.4417, 0.1226], ["W", 0.9698, 0.2761, 0.0533], ["Se", 0.637, 0.9422, 0.9844], ["Se", 0.6361, 0.9424, 0.1227], ["O", 0.6524, 0.4337, 0.4211], ["O", 0.9513, 0.9893, 0.5004], ["O", 0.1964, 0.0882, 0.5045], ["Ti", 0.517, 0.6067, 0.7338], ["O", 0.4544, 0.9452, 0.7669], ["Hf", 0.7925, 0.311, 0.8459], ["O", 0.741, 0.6552, 0.4885], ["O", 0.3561, 0.0785, 0.5822], ["O", 0.5281, 0.7591, 0.5877], ["Hf", 0.4656, 0.0446, 0.8405], ["O", 0.0651, 0.2223, 0.3219], ["O", 0.879, 0.7975, 0.5725], ["O", 0.3222, 0.2959, 0.372], ["O", 0.9801, 0.3973, 0.7702], ["O", 0.7539, 0.5594, 0.5823], ["O", 0.6719, 0.8778, 0.4888], ["Ti", 0.0159, 0.8429, 0.3078], ["O", 0.5212, 0.1866, 0.7733], ["Ti", 0.5298, 0.1376, 0.6064], ["Ti", 0.9046, 0.6589, 0.5329], ["Hf", 0.4511, 0.3493, 0.4371], ["Ti", 0.1738, 0.3036, 0.3932], ["Hf", 0.2476, 0.0343, 0.6623], ["O", 0.1828, 0.708, 0.4379], ["Ti", 0.0434, 0.4133, 0.5639], ["O", 0.9528, 0.2203, 0.6923], ["O", 0.0587, 0.2642, 0.5359], ["Ti", 0.5455, 0.8774, 0.536], ["O", 0.7937, 0.5194, 0.683], ["O", 0.6571, 0.2771, 0.5462], ["Ti", 0.9295, 0.0408, 0.3479], ["Ti", 0.2417, 0.7446, 0.5209], ["O", 0.9799, 0.774, 0.4613], ["O", 0.6929, 0.1054, 0.4713], ["O", 0.7409, 0.1683, 0.7819], ["Hf", 0.2423, 0.2671, 0.5487], ["O", 0.9343, 0.5181, 0.387], ["O", 0.5435, 0.573, 0.6535], ["O", 0.4018, 0.7164, 0.4922], ["O", 0.5576, 0.322, 0.6309], ["O", 0.84, 0.055, 0.5685], ["Ti", 0.2723, 0.8618, 0.3929], ["O", 0.3258, 0.4853, 0.5423], ["O", 0.4585, 0.6128, 0.8115], ["Hf", 0.7998, 0.1244, 0.6382], ["O", 0.4487, 0.0717, 0.6739], ["O", 0.1472, 0.4381, 0.6236], ["O", 0.4884, 0.887, 0.8635], ["O", 0.5004, 0.7286, 0.3857], ["O", 0.9898, 0.7573, 0.6541], ["O", 0.1826, 0.4722, 0.4057], ["Hf", 0.2011, 0.8403, 0.7695], ["O", 0.4929, 0.1845, 0.45], ["Hf", 0.3733, 0.5794, 0.6163], ["O", 0.7298, 0.7294, 0.3922], ["O", 0.01, 0.1634, 0.4205], ["O", 0.8686, 0.5197, 0.4839], ["O", 0.7135, 0.7082, 0.7249], ["Hf", 0.8248, 0.62, 0.4111], ["O", 0.9254, 0.949, 0.29], ["O", 0.6671, 0.0009, 0.6948], ["O", 0.0311, 0.8106, 0.2353], ["O", 0.8318, 0.9802, 0.7728], ["O", 0.181, 0.8573, 0.334], ["O", 0.3894, 0.9219, 0.5134], ["O", 0.1665, 0.9958, 0.7405], ["Hf", 0.7164, 0.3077, 0.4632], ["O", 0.763, 0.0153, 0.3692], ["Ti", 0.6404, 0.0598, 0.3969], ["O", 0.3607, 0.2497, 0.8237], ["O", 0.5425, 0.7806, 0.7396], ["O", 0.0279, 0.9631, 0.3809], ["Ti", 0.7314, 0.8842, 0.7191], ["O", 0.8923, 0.6906, 0.3337], ["Ti", 0.3183, 0.5389, 0.4714], ["Hf", 0.7917, 0.6893, 0.6477], ["O", 0.0669, 0.1097, 0.8197], ["Ti", 0.542, 0.3517, 0.8078], ["O", 0.8335, 0.9132, 0.6529], ["Ti", 0.1124, 0.7034, 0.6344], ["Ti", 0.0649, 0.9553, 0.4538], ["O", 0.329, 0.3628, 0.6208], ["O", 0.5158, 0.4398, 0.7457], ["Ti", 0.5947, 0.1071, 0.7285], ["Ti", 0.0405, 0.5068, 0.4341], ["O", 0.6045, 0.2295, 0.8733], ["Hf", 0.9502, 0.1786, 0.7826], ["O", 0.9295, 0.4798, 0.8805], ["Ti", 0.6435, 0.7161, 0.454], ["O", 0.0666, 0.5691, 0.6893], ["O", 0.4806, 0.5415, 0.4501], ["O", 0.1427, 0.5397, 0.5068], ["O", 0.2309, 0.8461, 0.6811], ["O", 0.5821, 0.4866, 0.8593], ["O", 0.2449, 0.9737, 0.4378], ["Ti", 0.2122, 0.1664, 0.7787], ["Hf", 0.9114, 0.5293, 0.7476], ["O", 0.0123, 0.7039, 0.7817], ["O", 0.7017, 0.2287, 0.665], ["Hf", 0.8877, 0.1332, 0.4881], ["O", 0.7441, 0.422, 0.7941], ["Ti", 0.4574, 0.3707, 0.6685], ["Ti", 0.9448, 0.9732, 0.582], ["O", 0.6005, 0.029, 0.5869], ["O", 0.1575, 0.2956, 0.7546], ["O", 0.9162, 0.3297, 0.4689], ["O", 0.2656, 0.6951, 0.594], ["O", 0.3232, 0.2138, 0.7006], ["O", 0.3324, 0.547, 0.7014], ["O", 0.2531, 0.3344, 0.4638], ["Ti", 0.3595, 0.0845, 0.5005], ["Hf", 0.1207, 0.4206, 0.7081], ["O", 0.6973, 0.2277, 0.383], ["Ti", 0.4363, 0.7772, 0.8038], ["O", 0.456, 0.9328, 0.3829], ["O", 0.2715, 0.9567, 0.8366], ["O", 0.1206, 0.0772, 0.6091], ["O", 0.8742, 0.2963, 0.5904], ["O", 0.1083, 0.7728, 0.5509], ["O", 0.4166, 0.289, 0.5173], ["O", 0.9048, 0.212, 0.862], ["O", 0.9685, 0.5426, 0.5857], ["Hf", 0.7712, 0.4024, 0.6116], ["O", 0.2614, 0.7032, 0.7924], ["H", 0.1045, 0.2291, 0.286], ["H", 0.4806, 0.8027, 0.3813], ["H", 0.5547, 0.7321, 0.3544], ["H", 0.9514, 0.7762, 0.2126], ["H", 0.479, 0.5651, 0.8401], ["H", 0.0088, 0.5634, 0.8708], ["H", 0.6718, 0.5445, 0.8737], ["H", 0.958, 0.2134, 0.8932]]}, "definitions": "The barrier for holes is the channel's valence edge less the insulator's, and that for electrons is the insulator's conduction edge less the channel's. By our own rule, the glass's valence edge passes over one filled level for every 20 anions, which in oxides usually puts it 0.2 to 0.7 eV under the highest, and with nitrogen can put it further. Its conduction edge passes over up to as many empty levels that are spread over fewer than ten atoms.", "run_times": ["r²SCAN and HSE06 on the channel in our DFT code, 2 runs (3 to 12 atoms): 24 to 45 s each on 16 vCPUs (AMD EPYC, Intel Xeon).", "melt, quench and vibrations of the glass with PET-MAD, 6 runs (105 atoms): 894 to 1,101 s each on 4 vCPUs (Intel Xeon).", "r²SCAN relaxation of the glass in our DFT code, 6 runs (105 atoms): 194 to 494 s each on 16 vCPUs (AMD EPYC).", "levels of the glass in our DFT code, once with HSE06 and twice with dielectric-dependent PBE0, 6 runs (105 atoms): 345 to 821 s each on 16 vCPUs (AMD EPYC, Intel Xeon).", "melt and quench of the film with PET-MAD, 16 runs (132 atoms): 2,167 to 2,782 s each on 4 vCPUs (AMD EPYC).", "relaxation of the sheet on the film with PET-MAD and D3, 16 runs (168 atoms): 325 to 737 s each on 4 vCPUs (AMD EPYC, Intel Xeon).", "r²SCAN+rVV10 relaxation of the stack in our DFT code, 16 runs (168 atoms): 107 to 567 s each on 16 vCPUs (AMD EPYC, Intel Xeon)."]}